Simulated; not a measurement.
{"pair": "Se–Rh", "atomic_numbers": [34, 45], "series": ["Short-range repulsion between Se and another atom", "Short-range repulsion between Rh and another atom"], "about": "The energy of two neutral atoms as they're pushed together, over that of the separate atoms in the same method. It sets how an ion scatters and slows in plasma etching, sputtering and implantation. Each value is that of the lowest electronic state found with the nuclei at rest. A real collision can be too fast to stay in that state, and can eject electrons, and in a solid the neighbours change the last few eV.", "method": "All-electron calculations in PySCF, spin-unrestricted, with scalar relativity (spin-free X2C), Gaussian nuclei, density fitting and no spin–orbit coupling. The basis is Dyall's uncontracted all-electron triple-zeta one, to which we added even-tempered diffuse functions, and d and f functions in its gaps. It has no counterpoise correction. Of the functionals, r²SCAN is the main one, and only ωB97M-V has a term for dispersion.", "search": "At each distance r²SCAN searched the spins and the numbers of filled σ, π, δ and φ orbitals, in the like double-zeta basis, with real orbitals and the symmetry C2v. It moved one electron at a time, tried the neighbouring distances' configurations and orbitals, and tried opposite spins on the two atoms. The other methods ranked up to twelve of its configurations within 2 eV of its lowest, in that basis. Its own lowest few and each of theirs were then run in the triple-zeta basis, where each method gives its lowest. They all start from r²SCAN's orbitals, so they can miss a state that it puts higher or lacks, as where Hartree–Fock would part the two spins further, or slide into another of the same symmetry. No solution's stability was tested, so one may be a saddle point, and too high. For each free atom, up to eight within 2 eV were run in every method. A d-block atom was also run from every high-spin filling of its s and d orbitals, and of their hybrids. Under about 100 eV, Hartree–Fock then made a like search of its own for the pair, and gives the lower of its two results. MP2 and CCSD(T) weren't run on that search's states.", "correlated_methods": "CCSD(T) is unrestricted MP2 in the triple-zeta basis, plus the difference between CCSD(T) and MP2 in the double-zeta one, without its highest empty orbitals. For the pair it's the lowest over the configurations that are lowest in r²SCAN, ωB97M-V or MP2. A run with an amplitude over 0.6 has broken down, and isn't counted, for the pair or for an atom. CCSD(T) also needs the same Hartree–Fock determinant in both bases. So under 100 eV it isn't given where a jump in the difference between their MP2 correlation energies suggests otherwise, as at about 0.2% of points. MP2 and CCSD(T) correlate the outer 33 of the 79 electrons, and are given only at distances where a gap still lies between those and the rest. In MP2 tests of four heavy pairs that freeze shallow shells, that raised the repulsion by up to 4% at 20 to 110 eV, and by up to 16% at a few eV.", "formulas": "ZBL, Kr–C and Molière aren't calculations of this pair. They're the general screened Coulomb formulas that simulators of sputtering and implantation use, with the last two on Firsov's screening length, as in SDTrimSP's manual (Mutzke et al., report IPP 2019-02).", "numerical_checks": "A sample of 89 pairs was searched again, about twice as widely. Atoms with open d shells are the hardest to search, and there is one such atom in 39 of those pairs, and two in 14. Of the sample's 1845 distances, the second search was over 0.05 eV lower at 5 (at worst by 0.08 eV, for Mg–La at 2.2 Å, or 4% of its energy of 2.11 eV), and the first at 4 (at worst by 0.12 eV, for Br–Zr at 2 Å, or 7.1% of its energy of -1.67 eV). At 24 test geometries of 12 pairs, a much finer grid, exact integrals on the same density, and dropping fewer nearly dependent functions each moved r²SCAN's repulsion by at most 0.004 eV, and at most 0.7%.", "lab_check": "This sort of pair hasn't been checked against measurements, which we have only for pairs of noble gases. Pairs of noble gases missed our check against 26 curves of 14 pairs, which were fitted to the scattering of fast beams between 1954 and 1974, and mostly come from one review (Leonas, Sov. Phys. Usp. 15, 266 (1973)). At the middles of those curves, from 0.4 to 78 eV, r²SCAN's closest approach is off by a mean 5.4% (the mark was 5%, the signed mean is +3.7% and the worst 13%), CCSD(T)'s by 5.4% and the ZBL formula's by 9.7%. In its changes between pairs, of a mean 0.61 Å, r²SCAN is off by 21% (the mark was a third), with the right sign in 219 of the 222 over 0.1 Å.", "doubts": ["Some of these results are doubtful; see the notes after them."], "free_atoms_in_r²SCAN": {"Se": {"spin": 2, "highest_filled_level_eV": -5.98}, "Rh": {"spin": 3, "highest_filled_level_eV": -4.94}}, "energies_eV": [{"distance_Å": 0.3, "r²SCAN": 9457.3, "LDA": 9433.8, "PBE0": 9452.7, "ωB97M-V": 9457.8, "Hartree–Fock": 9471.1, "ZBL": 9598.8, "Kr–C": 9249.9, "Molière": 9752.2}, {"distance_Å": 0.35, "r²SCAN": 6316.0, "LDA": 6296.6, "PBE0": 6311.8, "ωB97M-V": 6316.1, "Hartree–Fock": 6325.3, "ZBL": 6446.5, "Kr–C": 6215.4, "Molière": 6846.2}, {"distance_Å": 0.4, "r²SCAN": 4431.5, "LDA": 4415.2, "PBE0": 4428.1, "ωB97M-V": 4431.8, "Hartree–Fock": 4439.8, "ZBL": 4480.0, "Kr–C": 4311.1, "Molière": 4958.1}, {"distance_Å": 0.45, "r²SCAN": 3191.8, "LDA": 3178.7, "PBE0": 3190.0, "ωB97M-V": 3192.6, "Hartree–Fock": 3202.0, "MP2": 3194.0, "CCSD(T)": 3195.6, "ZBL": 3199.9, "Kr–C": 3067.6, "Molière": 3671.5}, {"distance_Å": 0.5, "r²SCAN": 2270.0, "LDA": 2259.7, "PBE0": 2268.4, "ωB97M-V": 2270.4, "Hartree–Fock": 2275.7, "MP2": 2269.4, "CCSD(T)": 2270.7, "ZBL": 2337.1, "Kr–C": 2229.6, "Molière": 2763.5}, {"distance_Å": 0.6, "r²SCAN": 1220.5, "LDA": 1213.2, "PBE0": 1219.8, "ωB97M-V": 1221.0, "Hartree–Fock": 1225.0, "MP2": 1219.0, "CCSD(T)": 1220.3, "ZBL": 1313.6, "Kr–C": 1239.6, "Molière": 1620.8}, {"distance_Å": 0.7, "r²SCAN": 715.7, "LDA": 709.8, "PBE0": 715.4, "ωB97M-V": 716.2, "Hartree–Fock": 720.3, "MP2": 714.3, "CCSD(T)": 715.6, "ZBL": 778.0, "Kr–C": 726.4, "Molière": 981.3}, {"distance_Å": 0.8, "r²SCAN": 441.2, "LDA": 436.2, "PBE0": 441.1, "ωB97M-V": 441.7, "Hartree–Fock": 446.1, "MP2": 440.0, "CCSD(T)": 441.3, "ZBL": 479.1, "Kr–C": 442.6, "Molière": 607.3}, {"distance_Å": 0.9, "r²SCAN": 276.5, "LDA": 272.1, "PBE0": 276.5, "ωB97M-V": 276.9, "Hartree–Fock": 281.5, "MP2": 275.5, "CCSD(T)": 276.8, "ZBL": 304.2, "Kr–C": 277.5, "Molière": 382.0}, {"distance_Å": 1.0, "r²SCAN": 171.7, "LDA": 167.9, "PBE0": 171.9, "ωB97M-V": 172.3, "Hartree–Fock": 177.2, "MP2": 170.2, "CCSD(T)": 172.1, "ZBL": 198.0, "Kr–C": 177.9, "Molière": 243.3}, {"distance_Å": 1.1, "r²SCAN": 104.9, "LDA": 101.7, "PBE0": 105.1, "ωB97M-V": 105.6, "Hartree–Fock": 109.6, "MP2": 103.5, "CCSD(T)": 105.1, "ZBL": 131.7, "Kr–C": 115.9, "Molière": 156.6}, {"distance_Å": 1.2, "r²SCAN": 63.79, "LDA": 61.07, "PBE0": 63.98, "ωB97M-V": 64.35, "Hartree–Fock": 68.09, "MP2": 62.46, "CCSD(T)": 63.99, "ZBL": 89.35, "Kr–C": 76.43, "Molière": 101.6}, {"distance_Å": 1.3, "r²SCAN": 38.43, "LDA": 35.83, "PBE0": 38.62, "ωB97M-V": 38.89, "Hartree–Fock": 42.59, "MP2": 37.1, "CCSD(T)": 38.61, "ZBL": 61.67, "Kr–C": 50.92, "Molière": 66.36}, {"distance_Å": 1.4, "r²SCAN": 22.55, "LDA": 19.94, "PBE0": 22.73, "ωB97M-V": 22.94, "Hartree–Fock": 26.7, "MP2": 21.02, "CCSD(T)": 22.57, "ZBL": 43.25, "Kr–C": 34.2, "Molière": 43.61}, {"distance_Å": 1.5, "r²SCAN": 12.4, "LDA": 9.952, "PBE0": 12.66, "ωB97M-V": 12.82, "Hartree–Fock": 16.65, "MP2": 10.92, "CCSD(T)": 12.43, "ZBL": 30.78, "Kr–C": 23.11, "Molière": 28.81}, {"distance_Å": 1.6, "r²SCAN": 6.0, "LDA": 3.688, "PBE0": 6.224, "ωB97M-V": 6.357, "Hartree–Fock": 10.24, "MP2": 4.62, "CCSD(T)": 6.037, "ZBL": 22.2, "Kr–C": 15.7, "Molière": 19.12}, {"distance_Å": 1.8, "r²SCAN": -0.627, "LDA": -2.535, "PBE0": -0.38, "ωB97M-V": -0.284, "Hartree–Fock": 3.4, "MP2": -1.579, "CCSD(T)": -0.374, "ZBL": 11.96, "Kr–C": 7.342, "Molière": 8.513}, {"distance_Å": 2.0, "r²SCAN": -2.952, "LDA": -4.709, "PBE0": -2.692, "ωB97M-V": -2.614, "Hartree–Fock": 0.551, "MP2": -3.512, "CCSD(T)": -2.695, "ZBL": 6.706, "Kr–C": 3.48, "Molière": 3.838}], "closest_approach": {"about": "The turning point of a head-on collision with that energy in the centre-of-mass frame, by interpolating each method's energies.", "values": [{"energy_eV": 1, "distance_Å": {"r²SCAN": 1.728, "LDA": 1.664, "PBE0": 1.737, "ωB97M-V": 1.741, "Hartree–Fock": 1.943, "MP2": 1.689, "CCSD(T)": 1.736, "ZBL": 2.732, "Kr–C": 2.34, "Molière": 2.343}, "formulas'_errors_in_%_of_r²SCAN's_distance": {"ZBL": 58.1, "Kr–C": 35.4, "Molière": 35.6}, "of_the_methods_but_Hartree–Fock": {"spread_in_%_of_r²SCAN's_distance": 4.5, "against_ZBL": "all stop the atoms closer together"}}, {"energy_eV": 3, "distance_Å": {"r²SCAN": 1.667, "LDA": 1.615, "PBE0": 1.674, "ωB97M-V": 1.677, "Hartree–Fock": 1.818, "MP2": 1.636, "CCSD(T)": 1.671, "ZBL": 2.297, "Kr–C": 2.04, "Molière": 2.062}, "formulas'_errors_in_%_of_r²SCAN's_distance": {"ZBL": 37.7, "Kr–C": 22.3, "Molière": 23.7}, "of_the_methods_but_Hartree–Fock": {"spread_in_%_of_r²SCAN's_distance": 3.7, "against_ZBL": "all stop the atoms closer together"}}, {"energy_eV": 10, "distance_Å": {"r²SCAN": 1.532, "LDA": 1.499, "PBE0": 1.536, "ωB97M-V": 1.538, "Hartree–Fock": 1.605, "MP2": 1.512, "CCSD(T)": 1.533, "ZBL": 1.861, "Kr–C": 1.718, "Molière": 1.76}, "formulas'_errors_in_%_of_r²SCAN's_distance": {"ZBL": 21.4, "Kr–C": 12.1, "Molière": 14.8}, "of_the_methods_but_Hartree–Fock": {"spread_in_%_of_r²SCAN's_distance": 2.5, "against_ZBL": "all stop the atoms closer together"}}, {"energy_eV": 30, "distance_Å": {"r²SCAN": 1.347, "LDA": 1.332, "PBE0": 1.349, "ωB97M-V": 1.35, "Hartree–Fock": 1.375, "MP2": 1.339, "CCSD(T)": 1.348, "ZBL": 1.508, "Kr–C": 1.433, "Molière": 1.49}, "formulas'_errors_in_%_of_r²SCAN's_distance": {"ZBL": 11.9, "Kr–C": 6.4, "Molière": 10.6}, "of_the_methods_but_Hartree–Fock": {"spread_in_%_of_r²SCAN's_distance": 1.4, "against_ZBL": "all stop the atoms closer together"}}, {"energy_eV": 100, "distance_Å": {"r²SCAN": 1.11, "LDA": 1.103, "PBE0": 1.11, "ωB97M-V": 1.111, "Hartree–Fock": 1.119, "MP2": 1.107, "CCSD(T)": 1.11, "ZBL": 1.17, "Kr–C": 1.135, "Molière": 1.204}, "formulas'_errors_in_%_of_r²SCAN's_distance": {"ZBL": 5.5, "Kr–C": 2.3, "Molière": 8.5}, "of_the_methods_but_Hartree–Fock": {"spread_in_%_of_r²SCAN's_distance": 0.7, "against_ZBL": "all stop the atoms closer together"}}, {"energy_eV": 300, "distance_Å": {"r²SCAN": 0.883, "LDA": 0.879, "PBE0": 0.883, "ωB97M-V": 0.883, "Hartree–Fock": 0.886, "MP2": 0.882, "CCSD(T)": 0.883, "ZBL": 0.903, "Kr–C": 0.883, "Molière": 0.953}, "formulas'_errors_in_%_of_r²SCAN's_distance": {"ZBL": 2.3, "Kr–C": 0.0, "Molière": 8.0}, "of_the_methods_but_Hartree–Fock": {"spread_in_%_of_r²SCAN's_distance": 0.4, "against_ZBL": "all stop the atoms closer together"}}, {"energy_eV": 1000, "distance_Å": {"r²SCAN": 0.636, "LDA": 0.635, "PBE0": 0.636, "ωB97M-V": 0.636, "Hartree–Fock": 0.637, "MP2": 0.636, "CCSD(T)": 0.636, "ZBL": 0.651, "Kr–C": 0.639, "Molière": 0.696}, "formulas'_errors_in_%_of_r²SCAN's_distance": {"ZBL": 2.4, "Kr–C": 0.5, "Molière": 9.5}, "of_the_methods_but_Hartree–Fock": {"spread_in_%_of_r²SCAN's_distance": 0.2, "against_ZBL": "all stop the atoms closer together"}}, {"energy_eV": 3000, "distance_Å": {"r²SCAN": 0.4592, "LDA": 0.4586, "PBE0": 0.4591, "ωB97M-V": 0.4592, "Hartree–Fock": 0.4596, "MP2": 0.4589, "CCSD(T)": 0.459, "ZBL": 0.46, "Kr–C": 0.4534, "Molière": 0.4853}, "formulas'_errors_in_%_of_r²SCAN's_distance": {"ZBL": 0.2, "Kr–C": -1.3, "Molière": 5.7}, "of_the_methods_but_Hartree–Fock": {"spread_in_%_of_r²SCAN's_distance": 0.1, "against_ZBL": "all stop the atoms closer together"}}]}, "momentum_transfer_cross_section": {"about": "The classical scattering integral of 1 − cos θ over the impact area, at that energy in the centre-of-mass frame, by our own quadrature. A calculated curve counts only where it's positive, so the pair's attraction is left out. The nuclear stopping is the energy that the moving atom loses to one at rest, integrated over the impact area, and so is that area times half its loss in a head-on collision. It's for the elements' mean masses, and leaves out electronic stopping.", "values": [{"energy_eV": 100, "area_Å²": {"r²SCAN": 4.41, "LDA": 4.35, "PBE0": 4.41, "ωB97M-V": 4.42, "MP2": 4.38, "CCSD(T)": 4.41, "ZBL": 5.01, "Kr–C": 4.67, "Molière": 5.18}, "formulas'_errors_in_%_of_r²SCAN's_area": {"ZBL": 13.6, "Kr–C": 6.0, "Molière": 17.5}, "nuclear_stopping": {"Se on Rh": {"energy_in_the_laboratory_eV": 177, "eV_Å²": {"r²SCAN": 383.0, "ZBL": 435.0}}, "Rh on Se": {"energy_in_the_laboratory_eV": 230, "eV_Å²": {"r²SCAN": 499.0, "ZBL": 567.0}}}}, {"energy_eV": 300, "area_Å²": {"r²SCAN": 2.9, "LDA": 2.88, "PBE0": 2.9, "ωB97M-V": 2.9, "MP2": 2.89, "CCSD(T)": 2.9, "ZBL": 3.05, "Kr–C": 2.91, "Molière": 3.35}, "formulas'_errors_in_%_of_r²SCAN's_area": {"ZBL": 5.5, "Kr–C": 0.6, "Molière": 15.7}, "nuclear_stopping": {"Se on Rh": {"energy_in_the_laboratory_eV": 530, "eV_Å²": {"r²SCAN": 754.0, "ZBL": 796.0}}, "Rh on Se": {"energy_in_the_laboratory_eV": 691, "eV_Å²": {"r²SCAN": 983.0, "ZBL": 1040.0}}}}, {"energy_eV": 1000, "area_Å²": {"r²SCAN": 1.59, "LDA": 1.58, "PBE0": 1.59, "ωB97M-V": 1.59, "MP2": 1.59, "CCSD(T)": 1.59, "ZBL": 1.65, "Kr–C": 1.59, "Molière": 1.88}, "formulas'_errors_in_%_of_r²SCAN's_area": {"ZBL": 3.8, "Kr–C": 0.0, "Molière": 18.4}, "nuclear_stopping": {"Se on Rh": {"energy_in_the_laboratory_eV": 1767, "eV_Å²": {"r²SCAN": 1380.0, "ZBL": 1430.0}}, "Rh on Se": {"energy_in_the_laboratory_eV": 2303, "eV_Å²": {"r²SCAN": 1800.0, "ZBL": 1860.0}}}}, {"energy_eV": 3000, "area_Å²": {"r²SCAN": 0.837, "LDA": 0.835, "PBE0": 0.837, "ωB97M-V": 0.837, "MP2": 0.837, "CCSD(T)": 0.837, "ZBL": 0.858, "Kr–C": 0.832, "Molière": 0.975}, "formulas'_errors_in_%_of_r²SCAN's_area": {"ZBL": 2.5, "Kr–C": -0.7, "Molière": 16.5}, "nuclear_stopping": {"Se on Rh": {"energy_in_the_laboratory_eV": 5302, "eV_Å²": {"r²SCAN": 2180.0, "ZBL": 2240.0}}, "Rh on Se": {"energy_in_the_laboratory_eV": 6909, "eV_Å²": {"r²SCAN": 2840.0, "ZBL": 2910.0}}}}]}, "electronic_states": {"about": "In r²SCAN. The screening is the energy as a share of the bare nuclei's repulsion. The spin is the excess of electrons with one spin over those with the other, or 2S. Where S² is well over S(S + 1), the determinant mixes several spin states, and its spin needn't be the true ground state's. Other methods' spins are given where their lowest configuration's differs. A dipole is positive if the second atom's end is. The next configuration's energy is over the lowest's, and is given only where one that was run lies within 1 eV. It has to differ in its numbers of σ, π, δ or φ electrons, or of doubly filled orbitals.", "values": [{"distance_Å": 0.3, "screening": 0.129, "electrons": "29 σ, 36 π, 12 δ, 2 φ", "S²": 1.77, "highest_filled_level_eV": -4.47, "dipole_D": -0.56, "next_configuration_eV": 0.77, "starts_tried": 9}, {"distance_Å": 0.35, "screening": 0.1, "electrons": "30 σ, 36 π, 12 δ, 1 φ", "S²": 0.75, "highest_filled_level_eV": -1.22, "dipole_D": -1.73, "starts_tried": 10}, {"distance_Å": 0.4, "screening": 0.0805, "electrons": "31 σ, 36 π, 12 δ", "S²": 0.75, "highest_filled_level_eV": -2.56, "dipole_D": 0.22, "starts_tried": 8}, {"distance_Å": 0.45, "screening": 0.0652, "electrons": "31 σ, 36 π, 12 δ", "S²": 0.76, "highest_filled_level_eV": -5.61, "dipole_D": -0.32, "starts_tried": 7}, {"distance_Å": 0.5, "screening": 0.0515, "electrons": "32 σ, 35 π, 12 δ", "S²": 0.76, "highest_filled_level_eV": -5.67, "dipole_D": -1.65, "next_configuration_eV": 0.43, "starts_tried": 6}, {"distance_Å": 0.6, "screening": 0.0332, "electrons": "32 σ, 35 π, 12 δ", "S²": 0.76, "highest_filled_level_eV": -4.81, "dipole_D": -1.77, "starts_tried": 6}, {"distance_Å": 0.7, "screening": 0.0227, "electrons": "32 σ, 35 π, 12 δ", "S²": 0.76, "highest_filled_level_eV": -4.99, "dipole_D": -2.12, "starts_tried": 6}, {"distance_Å": 0.8, "screening": 0.016, "electrons": "32 σ, 35 π, 12 δ", "S²": 0.76, "highest_filled_level_eV": -5.48, "dipole_D": -1.87, "next_configuration_eV": 0.38, "starts_tried": 6}, {"distance_Å": 0.9, "screening": 0.0113, "electrons": "32 σ, 35 π, 12 δ", "S²": 0.75, "highest_filled_level_eV": -5.3, "dipole_D": -0.7, "next_configuration_eV": 0.49, "starts_tried": 12}, {"screening": 0.00779, "electrons": "33 σ, 34 π, 12 δ", "spin": 3, "S²": 3.76, "highest_filled_level_eV": -4.66, "dipole_D": -1.8, "next_configuration_eV": 0.22, "starts_tried": 14}, {"distance_Å": 1.1, "screening": 0.00524, "electrons": "33 σ, 34 π, 12 δ", "spin": 3, "S²": 3.76, "highest_filled_level_eV": -5.06, "dipole_D": -1.12, "next_configuration_eV": 0.98, "starts_tried": 12}, {"distance_Å": 1.2, "screening": 0.00347, "electrons": "33 σ, 34 π, 12 δ", "spin": 3, "S²": 3.76, "highest_filled_level_eV": -4.95, "dipole_D": -0.43, "next_configuration_eV": 0.64, "starts_tried": 23}, {"distance_Å": 1.3, "screening": 0.00227, "electrons": "33 σ, 34 π, 12 δ", "spin": 3, "S²": 3.76, "highest_filled_level_eV": -4.82, "dipole_D": 0.09, "next_configuration_eV": 0.23, "starts_tried": 35}, {"distance_Å": 1.4, "screening": 0.00143, "electrons": "33 σ, 34 π, 12 δ", "spin": 3, "S²": 3.76, "highest_filled_level_eV": -4.77, "dipole_D": 0.48, "next_configuration_eV": 0.01, "starts_tried": 35}, {"distance_Å": 1.5, "screening": 0.000844, "electrons": "34 σ, 33 π, 12 δ", "S²": 0.76, "highest_filled_level_eV": -4.79, "dipole_D": 0.31, "spin_in_other_methods": {"PBE0": 3, "Hartree–Fock": 3}, "next_configuration_eV": 0.05, "starts_tried": 34}, {"distance_Å": 1.6, "screening": 0.000436, "electrons": "34 σ, 33 π, 12 δ", "S²": 0.76, "highest_filled_level_eV": -4.89, "dipole_D": 0.58, "spin_in_other_methods": {"PBE0": 3, "ωB97M-V": 3, "Hartree–Fock": 3}, "next_configuration_eV": 0.0, "starts_tried": 35}, {"distance_Å": 1.8, "screening": -5.12e-05, "electrons": "33 σ, 34 π, 12 δ", "spin": 3, "S²": 3.75, "highest_filled_level_eV": -5.09, "dipole_D": 1.72, "next_configuration_eV": 0.23, "starts_tried": 40}, {"distance_Å": 2.0, "screening": -0.000268, "electrons": "33 σ, 34 π, 12 δ", "spin": 3, "S²": 3.76, "highest_filled_level_eV": -5.05, "dipole_D": 2.37, "next_configuration_eV": 0.16, "starts_tried": 46}]}, "convergence_with_the_basis": [{"distance_Å": 0.45, "r²SCAN_eV": {"double_zeta": 3219.7, "triple_zeta": 3191.8, "quadruple_zeta": 3188.2}, "triple_over_quadruple_in_%": 0.1}, {"distance_Å": 0.9, "r²SCAN_eV": {"double_zeta": 278.4, "triple_zeta": 276.5, "quadruple_zeta": 275.4}, "triple_over_quadruple_in_%": 0.4}, {"distance_Å": 1.3, "r²SCAN_eV": {"double_zeta": 38.96, "triple_zeta": 38.43, "quadruple_zeta": 38.33}, "triple_over_quadruple_in_%": 0.3}, {"distance_Å": 1.6, "r²SCAN_eV": {"double_zeta": 6.183, "triple_zeta": 6.0, "quadruple_zeta": 5.969}, "triple_over_quadruple_in_%": 0.5}], "against_VASP": {"about": "How close VASP's PAW files can come. These are other runs than those above: r²SCAN without spin and with Fermi smearing of 0.3 eV, for the pair and its atoms, so that both codes treat spin and occupations alike. The values are free energies. VASP had its PBE-made files, a cubic box of 11 Å and the stated cutoff. Its error is against PySCF with all electrons, and includes those of its frozen cores, its overlapping spheres, its cutoff and its box, and that of PySCF's basis. The box's reached 3.5% in tests with Cs, at 3 eV. VASP's error is given as a percentage only where the all-electron repulsion is over 3 eV. A null is a run that didn't converge or finish, as VASP's may not where its spheres overlap far.", "values": [{"distance_Å": 1.0, "all_electrons_eV": 171.0, "VASP_eV": {"Se and Rh at 400 eV": 92.23, "Se and Rh_pv at 400 eV": 116.9, "Se_sv_GW and Rh_sv_GW at 900 eV": 188.1}, "error_in_%": {"Se and Rh at 400 eV": -46.1, "Se and Rh_pv at 400 eV": -31.6, "Se_sv_GW and Rh_sv_GW at 900 eV": 10.0}}, {"distance_Å": 1.1, "all_electrons_eV": 104.6, "VASP_eV": {"Se and Rh at 400 eV": 63.96, "Se and Rh_pv at 400 eV": 76.83, "Se_sv_GW and Rh_sv_GW at 900 eV": 109.2}, "error_in_%": {"Se and Rh at 400 eV": -38.8, "Se and Rh_pv at 400 eV": -26.5, "Se_sv_GW and Rh_sv_GW at 900 eV": 4.5}}, {"distance_Å": 1.2, "all_electrons_eV": 63.37, "VASP_eV": {"Se and Rh at 400 eV": 44.47, "Se and Rh_pv at 400 eV": 50.73, "Se_sv_GW and Rh_sv_GW at 900 eV": 64.75}, "error_in_%": {"Se and Rh at 400 eV": -29.8, "Se and Rh_pv at 400 eV": -20.0, "Se_sv_GW and Rh_sv_GW at 900 eV": 2.2}}, {"distance_Å": 1.3, "all_electrons_eV": 37.76, "VASP_eV": {"Se and Rh at 400 eV": 30.24, "Se and Rh_pv at 400 eV": 32.9, "Se_sv_GW and Rh_sv_GW at 900 eV": 38.29}, "error_in_%": {"Se and Rh at 400 eV": -19.9, "Se and Rh_pv at 400 eV": -12.9, "Se_sv_GW and Rh_sv_GW at 900 eV": 1.4}}, {"distance_Å": 1.4, "all_electrons_eV": 21.69, "VASP_eV": {"Se and Rh at 400 eV": 19.21, "Se and Rh_pv at 400 eV": 20.16, "Se_sv_GW and Rh_sv_GW at 900 eV": 21.92}, "error_in_%": {"Se and Rh at 400 eV": -11.5, "Se and Rh_pv at 400 eV": -7.0, "Se_sv_GW and Rh_sv_GW at 900 eV": 1.1}}, {"distance_Å": 1.5, "all_electrons_eV": 11.54, "VASP_eV": {"Se and Rh at 400 eV": 10.86, "Se and Rh_pv at 400 eV": 11.21, "Se_sv_GW and Rh_sv_GW at 900 eV": 11.61}, "error_in_%": {"Se and Rh at 400 eV": -5.9, "Se and Rh_pv at 400 eV": -2.8, "Se_sv_GW and Rh_sv_GW at 900 eV": 0.7}}, {"distance_Å": 1.6, "all_electrons_eV": 5.112, "VASP_eV": {"Se and Rh at 400 eV": 4.947, "Se and Rh_pv at 400 eV": 5.127, "Se_sv_GW and Rh_sv_GW at 900 eV": 5.123}, "error_in_%": {"Se and Rh at 400 eV": -3.2, "Se and Rh_pv at 400 eV": 0.3, "Se_sv_GW and Rh_sv_GW at 900 eV": 0.2}}, {"distance_Å": 1.8, "all_electrons_eV": -1.391, "VASP_eV": {"Se and Rh at 400 eV": -1.436, "Se and Rh_pv at 400 eV": -1.368, "Se_sv_GW and Rh_sv_GW at 900 eV": -1.405}}, {"distance_Å": 2.0, "all_electrons_eV": -3.632, "VASP_eV": {"Se and Rh at 400 eV": -3.68, "Se and Rh_pv at 400 eV": -3.649, "Se_sv_GW and Rh_sv_GW at 900 eV": -3.644}}, {"distance_Å": 2.2, "all_electrons_eV": -4.062, "VASP_eV": {"Se and Rh at 400 eV": -4.102, "Se and Rh_pv at 400 eV": -4.073, "Se_sv_GW and Rh_sv_GW at 900 eV": -4.068}}]}, "notes_on_the_results": {"doubts": ["At 1.5 Å MP2 is over 1.5 eV and over 10% from CCSD(T), so its second order isn't enough there."]}, "run_times": ["a free atom's levels in PySCF, in r²SCAN and then Hartree–Fock, to choose its frozen core, 2 runs (1 atoms): 7 to 23 s each on 16 vCPUs (AMD EPYC).", "all-electron runs of a free atom in PySCF: a search of its configurations in r²SCAN, and then LDA, PBE0, ωB97M-V, Hartree–Fock, MP2 and CCSD(T), 2 runs (1 atoms): 25 to 159 s each on 16 vCPUs (AMD EPYC, Intel Xeon).", "all-electron runs of the pair at each distance in PySCF: a search of its configurations in r²SCAN, and then LDA, PBE0, ωB97M-V, Hartree–Fock, MP2 and CCSD(T) (2 atoms): 6,085 s on 32 vCPUs (AMD EPYC).", "a search of the pair's configurations, in all-electron Hartree–Fock in PySCF (2 atoms): 2,189 s on 16 vCPUs (AMD EPYC).", "all-electron runs of a free atom in PySCF, from each high-spin filling of its s and d orbitals: r²SCAN, LDA, PBE0, ωB97M-V, Hartree–Fock, MP2 and CCSD(T) (1 atoms): 159 s on 16 vCPUs (AMD EPYC).", "a wider search of the pair's configurations, in all-electron r²SCAN in PySCF (2 atoms): 1,810 s on 32 vCPUs (Intel Xeon).", "all-electron r²SCAN single points without spin in PySCF, of the pair and its atoms (2 atoms): 124 s on 16 vCPUs (AMD EPYC)."]}